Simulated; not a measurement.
{"material": "amorphous Hf₀.₇Ga₀.₃O₁.₈₅ on In₂AsP", "family": "amorphous insulators on silicon, germanium and other cubic channels", "design": {"channel": "In2AsP", "host": "Hf", "guest": "Ga", "share": 0.3, "nitrogen": 0}, "what": "one cell of amorphous Hf₀.₇Ga₀.₃O₁.₈₅", "formula": "Ga12Hf28O74", "method": "Quenched from the melt with the learned potential PET-MAD, which also gave the vibrations, and relaxed with its cell in r²SCAN (our DFT code). The gap with vibrations is from one snapshot, so its difference from the gap at rest is noisy. A gap is at Γ. It passes over one filled level for every 20 anions, and up to as many empty ones that are spread over fewer than ten atoms. The optical permittivity is from r²SCAN in VASP.", "check_against_measurements": {"summary": "This method failed its check, against internal photoemission from one group on 12 channels and photoemission from seven groups on silicon. Between channels, a change in the insulator's conduction edge over the channel's valence edge was 0.68 eV off (root mean square), where 0.5 was allowed and predicting no change gives 0.70. A change of insulator was 0.69 eV off for electrons, against 0.64, and 0.87 for holes, against 0.92. Without silica, both were about twice as far off as predicting no change. Against internal photoemission, the conduction edges of insulators other than silica lay 0.5 eV too low on silicon, on average, and 0.5 eV too high on germanium. Barriers for holes were 0.7 eV too high on average, and Al₂O₃'s and HfO₂'s on silicon 0.9 to 2.3 eV too high. Nine of the alloy channels weren't compared, SiGe among them. The channel's gap, which the barrier for electrons subtracts, is unchecked, as are the density, the permittivity and the bonds.", "properties": {}}, "caveats": ["By our own rule, a cell is partly crystallised if its cations' strongest Bragg peak is over half a perfect crystal's. Glassy ones have 0.15 to 0.4 of it, and some lie between.", "The hybrid's gaps of these glasses can miss those of real films by about 2 eV either way. Silica's is 9.9 eV against a measured 8.9 (Afanas'ev and Stesmans, 2000)."], "quench_ps": 14.7, "partly_crystallised": false, "density_g_cm3": 7.878, "optical_permittivity_zz": 3.953, "gap_ev": {"r2scan": 4.337, "hse06": 5.438, "dielectric_dependent_pbe0": 6.215, "dielectric_dependent_pbe0_with_vibrations": 5.965}, "cations": {"Ga": {"anions_around": 4.5, "median_bond_angstrom": 1.881}, "Hf": {"anions_around": 6.321, "median_bond_angstrom": 2.109}}, "largest_force_left_ev_angstrom": 0.024, "structure_from_learned_potential": {"lattice_angstrom": [[11.393, 0.0, 0.0], [0.0, 11.393, 0.0], [0.0, 0.0, 11.393]], "sites_fractional": [["O", 0.2177, 0.6281, 0.7235], ["O", 0.1798, 0.5599, 0.4175], ["O", 0.9836, 0.557, 0.2394], ["O", 0.6157, 0.1465, 0.4146], ["Hf", 0.4456, 0.1019, 0.4601], ["Hf", 0.112, 0.1428, 0.4728], ["Ga", 0.9982, 0.1588, 0.2143], ["Hf", 0.8634, 0.3565, 0.5605], ["O", 0.2349, 0.8002, 0.5062], ["O", 0.1308, 0.1196, 0.6496], ["O", 0.4187, 0.1007, 0.8977], ["Hf", 0.8652, 0.425, 0.2845], ["O", 0.2114, 0.2405, 0.3488], ["O", 0.0555, 0.8095, 0.2262], ["O", 0.0483, 0.8828, 0.9796], ["Hf", 0.6238, 0.8875, 0.0356], ["Ga", 0.9424, 0.7096, 0.2891], ["O", 0.4033, 0.0806, 0.2751], ["O", 0.5929, 0.679, 0.3458], ["Ga", 0.7036, 0.8137, 0.3369], ["O", 0.8348, 0.332, 0.1358], ["Hf", 0.7792, 0.6441, 0.9409], ["O", 0.5069, 0.9973, 0.6082], ["Hf", 0.5057, 0.1617, 0.0542], ["O", 0.1932, 0.9983, 0.8316], ["O", 0.3238, 0.8552, 0.707], ["Hf", 0.2537, 0.1455, 0.206], ["O", 0.7636, 0.7357, 0.4878], ["O", 0.4723, 0.9162, 0.4043], ["O", 0.0013, 0.3067, 0.2837], ["O", 0.618, 0.2327, 0.1823], ["O", 0.1257, 0.2142, 0.0961], ["O", 0.6499, 0.0976, 0.7829], ["Hf", 0.1308, 0.2857, 0.714], ["O", 0.1465, 0.4317, 0.8071], ["O", 0.369, 0.2555, 0.124], ["O", 0.4613, 0.2185, 0.6028], ["O", 0.2893, 0.4258, 0.9779], ["O", 0.2211, 0.0142, 0.0672], ["Hf", 0.6768, 0.4491, 0.7481], ["Hf", 0.2605, 0.6213, 0.5507], ["Hf", 0.7867, 0.1078, 0.4349], ["O", 0.4882, 0.4912, 0.1724], ["Hf", 0.1366, 0.876, 0.3747], ["O", 0.4279, 0.6623, 0.5238], ["O", 0.3129, 0.2837, 0.7715], ["O", 0.8191, 0.2403, 0.9322], ["O", 0.7703, 0.5448, 0.0828], ["Hf", 0.6197, 0.6299, 0.5146], ["O", 0.4038, 0.6253, 0.8465], ["Hf", 0.171, 0.9486, 0.66], ["Hf", 0.0729, 0.0672, 0.9615], ["Hf", 0.929, 0.8479, 0.8477], ["O", 0.4551, 0.966, 0.0722], ["O", 0.0939, 0.2197, 0.8769], ["O", 0.6621, 0.0589, 0.0299], ["O", 0.7486, 0.5112, 0.602], ["Hf", 0.4237, 0.8425, 0.5534], ["Ga", 0.3265, 0.9773, 0.9362], ["O", 0.5549, 0.2741, 0.9357], ["Hf", 0.4833, 0.2181, 0.7818], ["Hf", 0.8848, 0.859, 0.5522], ["O", 0.7272, 0.2933, 0.6769], ["Ga", 0.8673, 0.3926, 0.9892], ["O", 0.2101, 0.4432, 0.2079], ["O", 0.7974, 0.9339, 0.4012], ["O", 0.5779, 0.7802, 0.6205], ["Hf", 0.1743, 0.8221, 0.0927], ["O", 0.9953, 0.7655, 0.4329], ["O", 0.1294, 0.3187, 0.5353], ["O", 0.3019, 0.8173, 0.9534], ["Hf", 0.6449, 0.936, 0.7054], ["Ga", 0.2868, 0.7377, 0.8162], ["O", 0.6946, 0.4691, 0.289], ["O", 0.5605, 0.8648, 0.8583], ["Ga", 0.3527, 0.4213, 0.1276], ["O", 0.1727, 0.6555, 0.0628], ["O", 0.7989, 0.8372, 0.714], ["O", 0.4339, 0.2856, 0.396], ["O", 0.8054, 0.4708, 0.8659], ["Hf", 0.6273, 0.5962, 0.187], ["Ga", 0.4389, 0.3692, 0.5441], ["Hf", 0.7782, 0.1676, 0.101], ["Ga", 0.5351, 0.7047, 0.8734], ["Ga", 0.1463, 0.3417, 0.9696], ["Hf", 0.126, 0.4023, 0.3744], ["O", 0.9361, 0.1895, 0.4911], ["O", 0.5601, 0.4552, 0.4813], ["O", 0.7932, 0.7226, 0.2354], ["O", 0.9344, 0.679, 0.8847], ["Ga", 0.4371, 0.9211, 0.2416], ["O", 0.5042, 0.4085, 0.7497], ["O", 0.2716, 0.0312, 0.4971], ["Hf", 0.8201, 0.1622, 0.7732], ["O", 0.279, 0.8588, 0.2452], ["O", 0.0449, 0.969, 0.5026], ["O", 0.0276, 0.8493, 0.6927], ["O", 0.7674, 0.3089, 0.4137], ["O", 0.9383, 0.0874, 0.0786], ["Ga", 0.1001, 0.5342, 0.1252], ["O", 0.9528, 0.4536, 0.4442], ["O", 0.655, 0.6215, 0.8099], ["O", 0.9292, 0.0364, 0.8401], ["O", 0.79, 0.03, 0.6073], ["Hf", 0.3197, 0.4664, 0.7946], ["O", 0.595, 0.6994, 0.0313], ["O", 0.023, 0.4351, 0.0206], ["Hf", 0.598, 0.3202, 0.3409], ["O", 0.6033, 0.875, 0.2145], ["O", 0.3215, 0.459, 0.6069], ["O", 0.1045, 0.0544, 0.2963], ["O", 0.8388, 0.1271, 0.2655], ["O", 0.7793, 0.8312, 0.9627], ["O", 0.9458, 0.2869, 0.7034]]}, "structure_after_r2scan": {"lattice_angstrom": [[11.274, 0.027, 0.022], [0.027, 11.512, -0.071], [0.022, -0.071, 11.399]], "sites_fractional": [["O", 0.2137, 0.6302, 0.7239], ["O", 0.1827, 0.5561, 0.421], ["O", 0.984, 0.5555, 0.2444], ["O", 0.6161, 0.1465, 0.4134], ["Hf", 0.4455, 0.1027, 0.4605], ["Hf", 0.11, 0.1422, 0.474], ["Ga", 0.9979, 0.1595, 0.2149], ["Hf", 0.8647, 0.3533, 0.5626], ["O", 0.2369, 0.7996, 0.503], ["O", 0.1315, 0.1189, 0.6499], ["O", 0.4171, 0.1013, 0.8953], ["Hf", 0.8664, 0.4238, 0.2912], ["O", 0.2137, 0.2387, 0.3527], ["O", 0.0531, 0.8122, 0.2257], ["O", 0.048, 0.884, 0.9791], ["Hf", 0.6257, 0.8878, 0.0337], ["Ga", 0.9434, 0.709, 0.2898], ["O", 0.4045, 0.0804, 0.274], ["O", 0.5922, 0.678, 0.3449], ["Ga", 0.7028, 0.8113, 0.3348], ["O", 0.8382, 0.3315, 0.1416], ["Hf", 0.7804, 0.6445, 0.9352], ["O", 0.5038, 0.9985, 0.6078], ["Hf", 0.5057, 0.1595, 0.0532], ["O", 0.1935, 0.9967, 0.8311], ["O", 0.3243, 0.854, 0.7048], ["Hf", 0.2539, 0.1473, 0.207], ["O", 0.7661, 0.734, 0.485], ["O", 0.4752, 0.918, 0.4019], ["O", 0.0023, 0.3042, 0.2901], ["O", 0.6173, 0.2331, 0.1819], ["O", 0.125, 0.2155, 0.0978], ["O", 0.6509, 0.0984, 0.7821], ["Hf", 0.133, 0.2842, 0.7159], ["O", 0.1441, 0.4318, 0.8064], ["O", 0.3699, 0.2557, 0.1257], ["O", 0.4623, 0.2206, 0.6024], ["O", 0.287, 0.4242, 0.9786], ["O", 0.2209, 0.0154, 0.0675], ["Hf", 0.676, 0.4511, 0.7461], ["Hf", 0.261, 0.6228, 0.5526], ["Hf", 0.7857, 0.1019, 0.4332], ["O", 0.4866, 0.496, 0.1666], ["Hf", 0.1369, 0.8766, 0.3738], ["O", 0.43, 0.663, 0.5269], ["O", 0.3131, 0.2849, 0.772], ["O", 0.8184, 0.2453, 0.9361], ["O", 0.7719, 0.5419, 0.0758], ["Hf", 0.6207, 0.6305, 0.5133], ["O", 0.4025, 0.6264, 0.8453], ["Hf", 0.1711, 0.9496, 0.6589], ["Hf", 0.0731, 0.0681, 0.9614], ["Hf", 0.9296, 0.8485, 0.8465], ["O", 0.4551, 0.9677, 0.0693], ["O", 0.094, 0.219, 0.8781], ["O", 0.6649, 0.0576, 0.0309], ["O", 0.749, 0.5096, 0.5997], ["Hf", 0.4242, 0.8439, 0.5494], ["Ga", 0.3281, 0.9768, 0.9366], ["O", 0.5549, 0.2719, 0.9379], ["Hf", 0.4845, 0.2187, 0.7827], ["Hf", 0.8848, 0.8577, 0.5522], ["O", 0.7262, 0.294, 0.6797], ["Ga", 0.8596, 0.4018, 0.9974], ["O", 0.2099, 0.4411, 0.21], ["O", 0.7997, 0.9306, 0.3946], ["O", 0.5806, 0.785, 0.6157], ["Hf", 0.173, 0.8222, 0.0917], ["O", 0.9987, 0.7652, 0.4326], ["O", 0.1268, 0.3161, 0.5383], ["O", 0.3016, 0.818, 0.952], ["Hf", 0.6443, 0.9376, 0.7041], ["Ga", 0.2854, 0.7396, 0.8139], ["O", 0.6936, 0.468, 0.2861], ["O", 0.5599, 0.8645, 0.8585], ["Ga", 0.353, 0.4197, 0.1269], ["O", 0.1706, 0.6563, 0.0676], ["O", 0.7985, 0.8378, 0.7146], ["O", 0.4342, 0.2854, 0.3962], ["O", 0.8045, 0.4698, 0.8639], ["Hf", 0.6285, 0.5953, 0.1851], ["Ga", 0.4384, 0.3695, 0.5441], ["Hf", 0.778, 0.1704, 0.102], ["Ga", 0.5345, 0.7059, 0.8736], ["Ga", 0.1423, 0.3418, 0.9708], ["Hf", 0.1289, 0.4001, 0.3784], ["O", 0.9322, 0.186, 0.4941], ["O", 0.5584, 0.4566, 0.4805], ["O", 0.7928, 0.7172, 0.2337], ["O", 0.9359, 0.6802, 0.8777], ["Ga", 0.4378, 0.9221, 0.2398], ["O", 0.5034, 0.4084, 0.7555], ["O", 0.2712, 0.0294, 0.4959], ["Hf", 0.8213, 0.1669, 0.7798], ["O", 0.2795, 0.8602, 0.2431], ["O", 0.0437, 0.9691, 0.5017], ["O", 0.0281, 0.8504, 0.6903], ["O", 0.7677, 0.3102, 0.4155], ["O", 0.9382, 0.0871, 0.0788], ["Ga", 0.1009, 0.5338, 0.1284], ["O", 0.9545, 0.4523, 0.4492], ["O", 0.655, 0.6241, 0.8045], ["O", 0.9279, 0.0372, 0.8399], ["O", 0.7856, 0.0213, 0.6009], ["Hf", 0.3182, 0.4681, 0.7966], ["O", 0.5979, 0.6993, 0.0294], ["O", 0.0208, 0.4372, 0.0234], ["Hf", 0.5993, 0.3198, 0.3415], ["O", 0.603, 0.8717, 0.2113], ["O", 0.3213, 0.4609, 0.6091], ["O", 0.1042, 0.0561, 0.297], ["O", 0.8378, 0.1281, 0.2658], ["O", 0.7811, 0.8305, 0.9611], ["O", 0.9457, 0.2832, 0.7056]]}, "run_times": ["r²SCAN and HSE06 on the channel's crystal in our DFT code (8 atoms): 118 s on 16 vCPUs (AMD EPYC).", "melt, quench and vibrations of the glass with PET-MAD, 6 runs (114 atoms): 1,248 to 3,515 s each on 4 vCPUs (AMD EPYC, Intel Xeon).", "r²SCAN relaxation of the glass in our DFT code, 6 runs (114 atoms): 141 to 385 s each on 16 vCPUs (AMD EPYC).", "levels of the glass in our DFT code, once with HSE06 and twice with dielectric-dependent PBE0, 6 runs (114 atoms): 635 to 1,113 s each on 16 vCPUs (AMD EPYC, Intel Xeon).", "melt and quench of the insulator on the channel with PET-MAD, 10 runs (251 atoms): 736 to 4,495 s each on 16 vCPUs (AMD EPYC, Intel Xeon).", "r²SCAN relaxation of the stack in our DFT code, 10 runs (251 atoms): 392 to 1,135 s each on 16 vCPUs (AMD EPYC, Intel Xeon)."]}